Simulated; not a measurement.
{"formula": "Ba2InIrO6", "space_group": "C2/m", "property": "lattice thermal conductivity", "of": {"temperature_K": 300}, "method": {"name": "harmonic phonons by finite displacements in r²SCAN", "program": "Our DFT code for the forces and phonopy 4.13 for the interpolation, with our own scripts for the force constants and sums", "known_error": "In our tests of r²SCAN, 11 of 136 crystals with a measured structure had an imaginary mode, and in 7 crystals whose lowest mode was at 20i to 73i cm⁻¹, VASP's lay within 9 cm⁻¹ of it."}, "notes": ["Wavevectors q are in the reciprocal axes of the conventional cell.", "The values leave out spin–orbit coupling.", "The remaining notes are on the crystal's structure and ground state.", "A real form can lie above another if it is made at high pressure or temperature. DFT can also misrank two forms, as r²SCAN puts rutile above anatase, and hcp Co above bcc.", "With spin–orbit coupling a gap in r²SCAN is usually too narrow, so it needn't be nearer the real one than the gap without.", "The magnetic orders were compared without spin–orbit coupling, which is strong on Ir, and can change which is lowest.", "r²SCAN can choose the wrong magnetic order, or give one to a crystal that really has none."], "caution": "Some of these results are doubtful; see the notes after them.", "structure": {"cell": {"a": 10.168, "b": 5.855, "c": 14.577, "beta": 90.35}, "sites": [["Ba", "4i", 0.0037, 0, 0.758], ["Ba", "4i", 0.3327, 0, 0.9085], ["Ba", "4i", 0.3412, 0, 0.5999], ["In", "2a", 0, 0, 0], ["In", "4i", 0.325, 0, 0.3513], ["Ir", "2c", 0, 0, 0.5], ["Ir", "4i", 0.3354, 0, 0.1587], ["O", "4i", 0.1304, 0, 0.3994], ["O", "4i", 0.1779, 0, 0.0791], ["O", "4i", 0.4843, 0, 0.2492], ["O", "8j", 0.0796, 0.2578, 0.9131], ["O", "8j", 0.1021, 0.2384, 0.5626], ["O", "8j", 0.2435, 0.2682, 0.7597]], "relaxed_in": "r²SCAN", "starting_structure": "a measured one from the Crystallography Open Database"}, "values": {"conductivity_W_per_m_K": null}, "ground_state": {"method": "r²SCAN", "program": "our DFT code", "energy_above_hull_meV_per_atom": 16, "magnetic_order": "ferromagnetic"}, "notes_on_the_results": {"notes": ["No conductivity was calculated, since the Boltzmann equation needs every phonon to be real.", "With so small a gap the electrons are smeared by 0.15 eV, as a metal's are, which can put some of them across it.", "There are imaginary modes at 6 of the 6 wavevectors that were calculated. The lowest calculated mode is 278i cm⁻¹ at the zone-boundary point q = (1, 0, 0). It has 99% of its kinetic energy on O. O moves furthest. So the crystal, as calculated, would distort at 0 K.", "The remaining notes are on the crystal's structure and ground state.", "The crystal's relaxation began in space group P-3m1 with 30 atoms in the primitive cell, and didn't keep that symmetry.", "The crystal lies 16 meV per atom above another structure of this formula, one from Alexandria in space group Fm-3m.", "Without a U, the gap in r²SCAN of a compound with moments on an open d shell can be several times too narrow.", "By the formula's charges, its Ir has four 5d electrons, and in an octahedron spin–orbit coupling usually leaves such an ion with no moment (J = 0). So the real crystal may well have no moments on Ir, and no order of them. In our tests K₂OsBr₆ and Ba₂YIrO₆ kept their moments even with the coupling, though both are really non-magnetic (Warzanowski et al., doi:10.1103/PhysRevB.108.125120, 2023; and Hammerath et al., arXiv:1707.06027, 2017)."]}, "run_times": {"this_property": ["Our DFT code, r²SCAN single point, 241 runs (spin-polarised): from 55 s (30 atoms, 128 k-points) to 15 min (60 atoms, 64 k-points) on 16 vCPUs, summing to 17 h.", "phonopy, phonon spectrum and thermal properties from given force constants (30 atoms): 4 s on 4 vCPUs (AMD EPYC).", "phonopy, phonon density of states from given force constants (30 atoms): 2 s on 4 vCPUs (Intel Xeon).", "Together these used 276 vCPU-hours."]}}